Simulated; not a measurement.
{"formula": "CsCuScBr6", "space_group": "P1", "property": "band gap", "method": {"name": "HSE06, without phonons or spin–orbit coupling", "program": "dft", "known_error": "In our tests on 44 magnetic insulators of 3d metals, HSE06 missed the measured gap, mostly an edge of absorption, by 0.7 eV on average, and was usually too wide."}, "notes": ["The least direct gap is taken within one spin.", "HSE06's band edges were sought on its k-mesh, at points where the ground state's bands lie at or near their edges, and where its own levels pointed to a narrower gap. So a place that symmetry doesn't fix is usually taken from those bands, and is only rough.", "Coordinates of k are in the reciprocal axes of the conventional cell.", "The remaining notes are on the crystal's structure and ground state.", "r²SCAN+rVV10 can choose the wrong magnetic order, or give one to a crystal that really has none."], "caution": "The crystal's structure or ground state is in some doubt; see the notes after the results.", "values": {"band_gap_eV": 1.9, "gap_type": "between opposite spins", "valence_top_at": "zone-boundary point k = (0, 0, 0.5)", "conduction_bottom_at": "near k = (−0.35, 0.32, 0.48)", "least_direct_gap_eV": 2.03, "least_direct_gap_at": "Γ", "sizes_of_the_largest_moments_within_atomic_spheres_μB": {"Cu": 0.57}}, "structure": {"cell": {"a": 6.533, "b": 6.52, "c": 6.952, "alpha": 93.82, "beta": 101.43, "gamma": 103.64}, "sites": [["Cs", "1a", 0, 0, 0], ["Cu", "1a", 0.8766, 0.2906, 0.4343], ["Sc", "1a", 0.4707, 0.5619, 0.536], ["Br", "1a", 0.1053, 0.5677, 0.286], ["Br", "1a", 0.2063, 0.1947, 0.5843], ["Br", "1a", 0.4166, 0.771, 0.833], ["Br", "1a", 0.5567, 0.3448, 0.2206], ["Br", "1a", 0.6891, 0.8953, 0.4033], ["Br", "1a", 0.7956, 0.4458, 0.7472]], "relaxed_in": "r²SCAN+rVV10", "starting_structure": "a calculated one from the Alexandria database"}, "ground_state": {"method": "r²SCAN+rVV10", "program": "dft", "energy_above_hull_meV_per_atom": 58, "band_gap_eV": 0.7, "magnetic_order": "ferromagnetic", "kind_of_order_is_decided_in_this_method": false}, "notes_on_the_results": {"notes": ["The valence top is in the majority spin, and the conduction bottom in the other.", "The remaining notes are on the crystal's structure and ground state.", "The crystal's relaxation moved far from the starting structure.", "The magnetic order is undecided, since the lowest states are too close to rank with confidence.", "The gap depends on the order: in r²SCAN+rVV10 and on the same k-points, another state, with opposed spins and no net moment, has a gap that is 0.06 eV wider."]}, "run_times": {"this_property": ["HSE06 single point with band energies (9 atoms, 36 k-points, bands at 7 k-points, spin-polarised): 70 s on 16 vCPUs (Intel Xeon)."]}}